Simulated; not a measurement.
{"formula": "Mg2Pd5ZnB2", "space_group": "P4/mbm", "property": "optical response and colour of a metal", "method": {"name": "r²SCAN", "program": "dft", "known_error": "In our tests on 21 metals, its reflectance near 633 nm missed the measured one by 4 percentage points in the median, but by 19 to 28 in copper, TiN and AuAl₂, and in an earlier test by 38 in VN."}, "notes": ["The spectrum is that of independent particles, without local fields or spin–orbit coupling. The free electrons' damping isn't calculated, but taken as 0.1 eV. The transitions between bands are smeared by 0.1 eV, and their lifetimes, which would smooth peaks and dips, are left out.", "A reflectance is a flat surface's at normal incidence, and the colour is that of its mirror reflection in daylight. They and ε are means over polarisations. The film is free-standing and has that mean ε, and the sunlight is AM1.5G. The sphere is far smaller than the wavelength, and a value for a range is a mean over photon energy. The dip is the lowest clear local minimum from 390 to 750 nm, and its place is only rough.", "The lowest plasmon is taken as the first energy at which ε₁ rises through zero with an ε₂ under 2, or under 5 if that zero is sharp. The strongest peak of energy loss can lie far higher. Over 8 eV ε₁ often grazes zero, so the plasmon can be many eV wide, and another zero could have counted. Its energy hasn't been tested against measurement."], "values": {"unscreened_plasma_energy_of_free_electrons_eV": 4.3, "least_unscreened_plasma_energy_over_polarisations_eV": 3.69, "polarisation_of_plasmon_and_onset": "along c", "lowest_plasmon_eV": 14.1, "interband_onset_eV": null, "reflectance_percent": {"450 nm": 50, "550 nm": 51, "633 nm": 64, "650 nm": 67}, "permittivity_at_633_nm": {"ε1": -8.6, "ε2": 10}, "dip_in_reflectance": {"wavelength_nm": 550, "reflectance_percent": 51}, "interband_ε2": {"0.5 eV": 80, "0.75 eV": 55, "1 eV": 39, "1.25 eV": 40, "1.5 eV": 20, "2 eV": 9.6, "3 eV": 6.7, "5 eV": 7.0}, "plasmonic_quality_−ε1/ε2_at_633_nm": 0.85, "colour_CIELAB": {"L*": 79, "a*": 4, "b*": 4, "C*": 6}, "sunlight_absorbed_by_an_opaque_piece_percent": 35, "daylight_through_a_10_nm_film_percent": 37, "width_of_hyperbolic_range_eV": 0.0, "absorption_of_a_small_sphere_in_water_um2_per_um3": {"400 to 700 nm": 27, "700 to 1350 nm": 4.2}, "mean_interband_ε2_from_800_to_2500_nm": 45}, "structure": {"cell": {"a": 9.332, "c": 3.08}, "sites": [["Mg", "4g", 0.1751, 0.6751, 0], ["Pd", "2c", 0, 0.5, 0.5], ["Pd", "8j", 0.0727, 0.2157, 0.5], ["Zn", "2a", 0, 0, 0], ["B", "4g", 0.3738, 0.8738, 0]], "relaxed_in": "r²SCAN", "starting_structure": "a calculated one from the Alexandria database"}, "ground_state": {"method": "r²SCAN", "program": "dft", "energy_above_hull_meV_per_atom": 78, "magnetic_order": "none"}, "notes_on_the_results": {"notes": ["The free electrons' plasma energy is 4.30 eV (3.7 across c and 5.3 along c). The plasmon is given for light polarised along c, where the crystal conducts best. That polarisation's ε₁ first rises through zero at 3.82 eV, but with an ε₂ of 5.6 that is too damped to count as a plasmon. The lowest zero that is sharp, or has little loss, is the plasmon at 14.10 eV.", "For light polarised along c, the ε₂ of the transitions between bands is already over 1 at 0.3 eV, the lowest energy that is looked at, so no onset is given. A clear window, in which it stays under 1 just above the plasmon, is looked for only where the plasmon lies under 5 eV.", "At 633 nm, by axis, ε is −7.1 + 10i across c and −11 + 9.6i along c. Depending on the polarisation, it reflects 61% across c and 72% along c, a contrast of 11 points.", "The absorption of a small sphere of it in water has no strong, clear peak between 0.5 and 5 eV, but rises to 54 μm² per μm³ by 5 eV. The sphere's plasmon needs ε₁ near −3.5 and a small ε₂.", "From 5.48 eV to 6.83 eV, ε₁ is negative for one polarisation and positive for another, and that is the widest of several such stretches. But to count as hyperbolic it has to be larger in size than ε₂ in both, and no such range is 0.05 eV wide. Within that stretch it comes nearest at 6.57 eV, where ε is 0.86 + 5.1i across c and −0.68 + 4.0i along c."]}, "run_times": {"this_property": ["r²SCAN single point with independent-particle optics (20 atoms, 224 k-points, 112-point k-mesh for the optics, 265 bands, k·p interpolation between the k-points): 4.7 min on 4 vCPUs (Intel Xeon)."]}}